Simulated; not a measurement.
{"formula": "YCo2Ga2B", "space_group": "P4/mmm", "property": "magnetocrystalline anisotropy and orbital moments", "method": {"name": "r²SCAN with spin–orbit coupling, in the projected form, by second variation, summed by tetrahedra, without the spins' canting", "program": "dft", "known_error": "On 20 ferromagnetic metals in our tests, given their measured structures and orders, it had the measured easy direction for 16 and the anisotropy constant within a factor of two for 10, but another order can reverse its sign. r²SCAN has no unique form for spins that can tilt. On 60 random magnets with small cells, in the DFT code but with smearing, older PAW data and coarser k-meshes, the spin–orbit part in its multicollinear form, which we trust less, differed from the projected form's by a median of 21%, and had the other sign for 6."}, "notes": ["The anisotropy is for 0 K, and includes the dipolar energy. We haven't tested the orbital moments against measurements.", "The remaining notes are on the crystal's structure and ground state.", "r²SCAN puts the magnetic metals Cr, Fe and Co too low in energy beside many of their compounds, so one that has been made can seem unstable, most of all where that element is among its competing phases.", "r²SCAN can give a metal moments that are too large, or that the real one lacks, and can choose the wrong order."], "structure": {"cell": {"a": 3.947, "c": 5.377}, "sites": [["Y", "1a", 0, 0, 0], ["Co", "2e", 0, 0.5, 0.5], ["Ga", "2h", 0.5, 0.5, 0.2351], ["B", "1b", 0, 0, 0.5]], "relaxed_in": "r²SCAN", "starting_structure": "a calculated one from the Alexandria database"}, "values": {"anisotropy_constant_MJ_per_m3": -0.13, "anisotropy_energy_meV_per_magnetic_atom": -0.034, "easy_plane_at_right_angles_to": "c", "direction_is_clear_of_the_k_point_error": true, "field_that_turns_it_out_of_the_plane_T": 1.3, "spin_magnetisation_T": 0.24, "orbital_moments_μB": {"spins along c": {"Y": 0.002, "Co": 0.025, "B": -0.004}, "spins along a": {"Y": 0.006, "Co": 0.032, "B": 0.001}}}, "ground_state": {"method": "r²SCAN", "program": "dft", "energy_above_hull_meV_per_atom": 19, "magnetic_order": "ferromagnetic"}, "notes_on_the_results": {"notes": ["Spin–orbit coupling is added to the collinear state by second variation. In r²SCAN the spin moments within atomic spheres are Y 0.06, Co 0.85, B −0.04 μB.", "The spins lie in the plane at right angles to c. Along c they cost 0.0336 meV per magnetic atom more, so K = −0.129 MJ/m³, to within about 0.007 from the k-points and how they are summed.", "In meV per magnetic atom, the energy along a less that along c is made of −0.0291 from spin–orbit coupling in second variation with smearing, −0.0004 from removing the smearing and −0.0041 from the dipolar fields between the atoms (without a sample's shape). Half the change in each element's spin–orbit energy is Y +0.0044, Co −0.0424, Ga +0.0088, B −0.0001. That splits what two elements cause together equally between them, and would add up to the first part if second order were exact.", "Orbital moments are means over a site's atoms, projected on orthogonalised (Löwdin) atomic orbitals, in second variation, and positive where parallel to the atom's spin.", "As a magnet it has no easy axis, and so no magnetic hardness.", "The dipolar part is summed over the spin density of the run without spin–orbit coupling. It leaves out each atom's field on itself, taking an atom to be all the points that lie nearest to it. With touching spheres as the atoms, it would be −0.0038 meV per magnetic atom, in place of −0.0041.", "In its projected form, r²SCAN sees the spin density only along the direction that is being tested, so a tilt of the spins away from that direction has no exchange field. Symmetry lets the spins cant when they lie along some of these directions. The projected form leaves out the energy of that canting, which can exceed the whole anisotropy, and reverse its sign.", "The finest k-mesh has 4,000 points. The directions' energies are summed on it by tetrahedra, which have no smearing but converge more slowly with the k-mesh. The density, the spin and orbital moments and the elements' shares have a Gaussian smearing of 0.1 eV. The PAW data and the cutoff, of 561 eV, are the defaults of the DFT code."]}, "run_times": {"this_property": ["r²SCAN single point (6 atoms, 500 k-points, spin-polarised): 21 s on 4 vCPUs (Intel Xeon).", "NumPy and SciPy, dipolar sum over the spin density: 4 s on 4 vCPUs (Intel Xeon).", "r²SCAN single point with force-theorem magnetic anisotropy, continued from the converged state (6 atoms, 500 k-points, 4,000-point k-mesh for the non-self-consistent bands, spin-polarised): 2.3 min on 4 vCPUs (Intel Xeon).", "Together these used 11 vCPU-minutes."]}}